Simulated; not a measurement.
{"formula": "C9H19O4PSi", "space_group": "P2_1", "property": "relaxed structure and formation energy", "method": {"name": "r²SCAN+rVV10", "program": "dft", "known_error": "On molecular and organic crystals with hydrogen in our tests, none with a Hubbard U, it put 14 formation energies 0.1 eV per atom below their measured enthalpies, and made volumes 5% too small, on average. Its competing phases and elements may have used any of our builds. Put on one zero, their energies agreed within 0.13 meV per atom in nine of ten, but about one magnetic run in fifty ended in another state."}, "notes": ["The hull is built from a list of measured and predicted phases of these elements, in the same method. Most of those were relaxed by a learned potential and then loosely by DFT, which in a few left the potential's cell as it was.", "The formation energy leaves out zero-point energy, which matters with so much hydrogen.", "The cohesive energy is relative to free atoms, and not to free molecules.", "An organic compound can lie far above the hull and still keep, since its bonds change only over high barriers.", "The groups are judged by their atoms' distances, and leave out bonds to metals.", "A label such as H1 counts that element's sites, in the structure's order.", "Our list of phases has no other structure of this formula, so none was compared.", "In a crystal of molecules, the gap in r²SCAN+rVV10 was typically 35 to 45% narrower than by G₀W₀ in our tests."], "structure": {"cell": {"a": 9.07, "b": 7.32, "c": 9.693, "beta": 102.45}, "sites": [["H", "2a", 0.0293, 0, 0.1059], ["H", "2a", -0.0247, 0.709, 0.4032], ["H", "2a", -0.0048, 0.4681, 0.3949], ["H", "2a", 0.0404, 0.5824, 0.5602], ["H", "2a", 0.0643, 0.8938, 0.8695], ["H", "2a", 0.09, 0.4433, 0.779], ["H", "2a", 0.1046, 0.3242, 0.9394], ["H", "2a", 0.2121, 0.851, 0.7808], ["H", "2a", 0.2502, 0.9663, 0.9455], ["H", "2a", 0.2547, 0.2551, 0.1723], ["H", "2a", 0.3033, 0.045, 0.2668], ["H", "2a", 0.3032, 0.0821, 0.6372], ["H", "2a", 0.2979, 0.1959, 0.7989], ["H", "2a", 0.3592, 0.8165, 0.5034], ["H", "2a", 0.4351, 0.2288, 0.2896], ["H", "2a", 0.4275, 0.521, 0.8589], ["H", "2a", 0.4569, 0.4406, 0.0358], ["H", "2a", 0.464, 0.208, 0.7273], ["H", "2a", 0.5036, 0.6668, 1.0022], ["Si", "2a", 0.2267, 0.6327, 0.9742], ["C", "2a", 0.043, 0.5921, 0.4486], ["C", "2a", 0.0854, 0.4589, 0.8901], ["C", "2a", 0.1835, 0.8575, 0.8847], ["C", "2a", 0.2055, 0.6227, 0.4338], ["C", "2a", 0.2124, 0.6482, 0.2856], ["C", "2a", 0.219, 0.6506, 0.1617], ["C", "2a", 0.3158, 0.1929, 0.2704], ["C", "2a", 0.341, 0.2011, 0.7028], ["C", "2a", 0.4221, 0.558, 0.967], ["P", "2a", 0.3222, 0.4169, 0.4867], ["O", "2a", 0.2502, 0.257, 0.3843], ["O", "2a", 0.2636, 0.7708, 0.523], ["O", "2a", 0.2779, 0.3654, 0.6303], ["O", "2a", 0.4849, 0.4481, 0.4945]], "relaxed_in": "r²SCAN+rVV10", "before_relaxation": {"source": "a measured one from the Crystallography Open Database", "space_group": "P2_1", "cell": {"a": 9.523, "b": 7.432, "c": 9.794, "beta": 103.09}, "sites": [["H", "2a", 0.0003, 0, 0.1], ["H", "2a", 0.0043, 0.7072, 0.4052], ["H", "2a", 0.0157, 0.4937, 0.3894], ["H", "2a", 0.0569, 0.5844, 0.5414], ["H", "2a", 0.0822, 0.8916, 0.8845], ["H", "2a", 0.0959, 0.4569, 0.7895], ["H", "2a", 0.1235, 0.3503, 0.9351], ["H", "2a", 0.199, 0.8596, 0.7923], ["H", "2a", 0.2455, 0.955, 0.9423], ["H", "2a", 0.2637, 0.2343, 0.1782], ["H", "2a", 0.2951, 0.053, 0.2681], ["H", "2a", 0.3029, 0.0943, 0.6325], ["H", "2a", 0.3085, 0.1875, 0.7809], ["H", "2a", 0.3247, 0.7188, 0.5948], ["H", "2a", 0.4119, 0.2115, 0.2926], ["H", "2a", 0.413, 0.5461, 0.8617], ["H", "2a", 0.4407, 0.4642, 0.0166], ["H", "2a", 0.4434, 0.2035, 0.7095], ["H", "2a", 0.4799, 0.6698, 0.9942], ["Si", "2a", 0.2277, 0.6407, 0.9716], ["C", "2a", 0.059, 0.5994, 0.4425], ["C", "2a", 0.0962, 0.4665, 0.8894], ["C", "2a", 0.1834, 0.8628, 0.8878], ["C", "2a", 0.2147, 0.6195, 0.4293], ["C", "2a", 0.2205, 0.6483, 0.2804], ["C", "2a", 0.2239, 0.6546, 0.1592], ["C", "2a", 0.3086, 0.1838, 0.2701], ["C", "2a", 0.338, 0.1985, 0.6917], ["C", "2a", 0.4121, 0.5721, 0.9596], ["P", "2a", 0.3189, 0.4118, 0.4793], ["O", "2a", 0.2425, 0.2615, 0.3757], ["O", "2a", 0.2765, 0.7616, 0.5192], ["O", "2a", 0.2776, 0.3615, 0.6211], ["O", "2a", 0.4738, 0.4326, 0.4865]]}}, "values": {"formation_energy_eV_per_atom": -0.373, "energy_above_hull_meV_per_atom": 270, "cohesive_energy_eV_per_atom": 4.3, "band_gap_eV": 5.08, "gap_is_direct": false, "least_direct_gap_eV": 5.15, "density_g_per_cm3": 1.32, "volume_Å3_per_atom": 9.24, "magnetic_order": "none", "covalent_groups_of_non_metals_per_formula_unit": {"C9H19O4PSi": 1}, "dimensions_of_bonding": 0, "is_polar": true, "nearest_neighbours_Å": {"H–O": 0.99, "H–C": 1.09, "C–C": 1.22, "C–O": 1.42, "P–O": 1.48, "Si–C": 1.84}, "neighbours": {"H1, H2, H3, H4, H5, H6, H7, H8, H9, H10, H11, H12, H13, H15, H16, H17, H18 and H19": "1 C at 1.09 Å", "H14": "1 O at 0.99 Å, facing 1 O at 1.71 Å (O–H···O 162°)", "Si": "4 C (1 at 1.84, 2 at 1.86 and 1 at 1.87 Å) [SiC₄ tetrahedron]", "C1": "3 H at 1.09 Å and 1 C at 1.53 Å", "C2, C3 and C9": "3 H at 1.09 Å and 1 Si at 1.86 to 1.87 Å", "C4": "1 O at 1.42 Å, 2 C at 1.46 and 1.53 Å and 1 P at 1.85 Å", "C5": "2 C at 1.22 and 1.46 Å (173° apart)", "C6": "1 C at 1.22 Å and 1 Si at 1.84 Å (C–C–Si 175°)", "C7 and C8": "3 H at 1.09 Å and 1 O at 1.44 to 1.45 Å", "P": "3 O (1 at 1.48 and 2 at 1.58 Å) and 1 C at 1.85 Å", "O1 and O3": "1 C at 1.44 to 1.45 Å and 1 P at 1.58 Å (C–O–P 119 to 123°)", "O2": "1 H at 0.99 Å and 1 C at 1.42 Å", "O4": "1 P at 1.48 Å"}, "lowest_mixture_of_other_formulas": [{"formula": "CH4", "space_group": "I-43m", "share_of_atoms": 0.699, "formation_energy_eV_per_atom": -0.258, "structure_is_from": "the Materials Project"}, {"formula": "Si5O(PO4)6", "space_group": "R-3", "share_of_atoms": 0.141, "formation_energy_eV_per_atom": -2.644, "structure_is_from": "the Materials Project"}, {"formula": "C", "share_of_atoms": 0.125}, {"formula": "SiO2", "space_group": "P3_221", "share_of_atoms": 0.029, "formation_energy_eV_per_atom": -3.055, "structure_is_from": "the Materials Project"}, {"formula": "P", "share_of_atoms": 0.006}], "energy_above_that_mixture_meV_per_atom": 270}, "measured": ["The calculation began from the structure of COD 1515788 (Uraguchi et al., Chemical Science, 2010, doi:10.1039/c0sc00268b)."], "notes_on_the_results": {"notes": ["DFT reaches this structure both by itself and after a learned potential has taken the relaxation's first steps. No distortion of lower symmetry was looked for, except any that an order of spins or orbitals brings, so the crystal may be unstable against one.", "Its volume ends 7% smaller than in the measured structure from which it began. The calculation leaves out thermal and zero-point expansion.", "The strongest bonds, judged by their lengths, form separate H₁₉SiC₉PO₄ groups, and the shortest contact between those is H–O at 1.71 Å. Between atoms other than H it is O–O at 2.66 Å.", "The formation energy is relative to H₂ molecules, diamond Si, graphite, black P (measured enthalpies usually start from red P or else from white P, which lies higher) and O₂ molecules.", "No moments survive from a start with parallel spins.", "The band gap is indirect, from the zone-boundary point k = (0.5, 0, 0) to the zone-boundary point k = (0, 0.5, 0.5). The least direct gap lies at a point near k = (0.13, 0.39, −0.52). Here k is in the reciprocal axes of the conventional cell."]}, "run_times": {"relaxation_and_ground_state": ["The learned potential PET-MAD, first guess at the structure, which DFT may not use (68 atoms): 29 s on 4 vCPUs (Intel Xeon).", "r²SCAN+rVV10 single point, 2 runs (68 atoms, 18 k-points, spin-polarised): 17 to 18 s each on 16 vCPUs (AMD EPYC).", "r²SCAN+rVV10 relaxation, 3 runs (68 atoms): from 28 s (60 k-points, 2 steps) to 40 s (18 k-points, 12 steps) on 16 vCPUs (AMD EPYC), summing to 1.7 min.", "r²SCAN+rVV10 single point with band energies, 3 runs (68 atoms, 18 k-points): from 17 s (bands at 11 k-points) to 44 s (bands at 70 k-points) on 16 vCPUs (AMD EPYC), summing to 93 s.", "Together these used 63 vCPU-minutes."]}}